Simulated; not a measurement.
{"formula": "MgMo2O7", "space_group": "P2_1", "property": "refractive index and optical absorption", "method": {"name": "r²SCAN by independent particles, moved to HSE06's gap, without excitons, local fields, phonons or spin–orbit coupling", "program": "dft", "known_error": "In our tests on 54 crystals with direct gaps over 1.2 eV, it missed the refractive index measured below the gap by 3% on average, while Abbe numbers were about a quarter too high, and absorption near the edge was often only half the measured."}, "notes": ["The onsets share the error of HSE06's gap. In our tests on 35 oxides of early transition metals to which it gave over 4 eV, HSE06's gap was always wider than the measured one, mostly an edge of absorption, by 1.0 eV on average.", "Coordinates of k are in the reciprocal axes of the conventional cell.", "The remaining notes are on the crystal's structure and ground state.", "In a wide-gap oxide of Ti, V, Nb, Ta, Mo or W, the gap in r²SCAN is typically 0 to 15% below the measured edge of absorption, by our tests."], "caution": "The crystal's structure or ground state is in some doubt; see the notes after the results.", "structure": {"cell": {"a": 6.824, "b": 6.564, "c": 7.281, "beta": 102.82}, "sites": [["Mg", "2a", 0.03, 0, 0.1012], ["Mo", "2a", 0.0915, 0.4927, 0.3444], ["Mo", "2a", 0.4431, 0.4013, 0.7664], ["O", "2a", 0.0199, 0.3087, 0.1625], ["O", "2a", 0.0788, 0.7163, 0.2144], ["O", "2a", 0.0777, 1.0094, 0.5148], ["O", "2a", 0.2562, 0.4794, 0.8806], ["O", "2a", 0.3286, 0.0278, 0.1458], ["O", "2a", 0.342, 0.454, 0.5043], ["O", "2a", 0.4769, 0.1467, 0.7914]], "relaxed_in": "r²SCAN", "starting_structure": "a calculated one from the Alexandria database"}, "values": {"refractive_index_at_long_wavelengths": 1.9, "electronic_permittivity": 3.59, "refractive_index_at_589_nm": 1.94, "refractive_index_at_589_nm_by_polarisation": {"at 45° from c": 1.91, "at 32° from a": 1.95, "along b": 1.96}, "birefringence_at_long_wavelengths": 0.043, "birefringence_at_589_nm": 0.044, "abbe_number": 27, "onset_of_direct_absorption_at_1_per_μm_eV": 5.17, "onset_above_band_gap_eV": 0.04, "onset_of_direct_absorption_at_10_per_μm_eV": 5.21, "direct_absorption_at_589_nm_per_μm": 0, "efficiency_of_an_ideal_solar_cell_0.5_μm_thick_by_direct_absorption_percent": 0.0}, "ground_state": {"method": "r²SCAN", "program": "dft", "energy_above_hull_meV_per_atom": 100, "magnetic_order": "none"}, "notes_on_the_results": {"notes": ["Every transition is moved up by 1.09 eV, which makes the least direct gap 5.17 eV, as in HSE06. The band gap in HSE06 is 5.13 eV, and without phonons nothing is absorbed between the two.", "The transition across r²SCAN's least direct gap, at a point near k = (0.32, 0, 0.04), is weak: its Kane energy 2|p|²/m is 0.05 eV, as a mean over polarisations. The first transition at that point whose mean Kane energy is 1 eV or more lies 1.20 eV higher. But absorption is strong just above that gap, so the transition across the least direct gap doesn't describe the edge.", "Up to 12 eV, the mean ε₂, smoothed, has peaks of 5.8 at 6.4 eV, 5.2 at 8.8 eV, 4.0 at 9.8 eV and 3.8 at 10.8 eV.", "The remaining notes are on the crystal's structure and ground state.", "The crystal's relaxation moved far from the starting structure.", "Another structure of this formula, a measured one (COD 2106441) in space group P2_1/c, lies 94 meV per atom below the crystal."]}, "run_times": {"this_property": ["HSE06 single point with band energies (20 atoms, 3×3×3 k-mesh, bands at 9 k-points): 40 s on 16 vCPUs (AMD EPYC).", "r²SCAN single point with independent-particle optics, 2 runs (20 atoms, 60 k-points): 50 s (1 k-point for the optics, 57 empty bands) and 9.1 min (86 empty bands) on 4 vCPUs (AMD EPYC).", "Together these used 50 vCPU-minutes."]}}